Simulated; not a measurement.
{"formula": "BaSr2Al2As4", "space_group": "C2/m", "property": "relaxed structure and formation energy", "method": {"name": "r²SCAN+rVV10", "program": "dft"}, "notes": ["A learned potential took the relaxation's first steps, and DFT finished it. No distortion of lower symmetry was looked for, except any that an order of spins or orbitals brings, so the crystal may be unstable against one.", "The hull is built from a list of measured and predicted phases of these elements, in the same method. Most of those were relaxed by a learned potential and then loosely by DFT, which in a few left the potential's cell as it was.", "A label such as As1 counts that element's sites, in the structure's order.", "The formation energy is relative to bcc Ba, fcc Sr (ferromagnetic in r²SCAN+rVV10, unlike the real metal; the moments lower that metal by about 8 meV per Sr atom), fcc Al and grey As.", "Our list of phases has no other structure of this formula, so none was compared."], "caution": "Some of these results are doubtful; see the notes after them.", "values": {"formation_energy_eV_per_atom": -1.064, "energy_above_hull_meV_per_atom": 112, "cohesive_energy_eV_per_atom": 3.94, "band_gap_eV": 0.55, "gap_is_direct": false, "least_direct_gap_eV": 0.72, "density_g_per_cm3": 4.22, "volume_Å3_per_atom": 29.15, "magnetic_order": "none", "dimensions_of_bonding": 3, "is_polar": false, "nearest_neighbours_Å": {"Al–As": 2.39, "Sr–As": 3.2, "Ba–As": 3.27}, "neighbours": {"Ba": "6 As (4 at 3.27 and 2 at 3.35 Å) [BaAs₆ octahedron, angles 78 to 102°]", "Sr": "6 As (2 at 3.20, 2 at 3.24 and 2 at 3.27 Å) [distorted SrAs₆ trigonal prism]", "Al": "4 As (1 at 2.39 and 3 at 2.56 Å) [AlAs₄ tetrahedron, angles 103 to 116°]", "As1": "3 Al at 2.56 Å, 2 Sr at 3.24 Å and 1 Ba at 3.35 Å", "As2": "1 Al at 2.39 Å, 4 Sr (2 at 3.20 and 2 at 3.27 Å) and 2 Ba at 3.27 Å"}, "shortest_distances_of_other_pairs_Å": {"Al–Al": 3.19, "Sr–Sr": 3.45, "Sr–Al": 3.59, "Ba–Al": 3.73}, "lowest_mixture_of_other_formulas": [{"formula": "Sr3Al2As4", "space_group": "C2/c", "share_of_atoms": 0.667, "formation_energy_eV_per_atom": -1.171, "structure_is_from": "the Materials Project"}, {"formula": "Ba3Al2As4", "space_group": "Pnma", "share_of_atoms": 0.333, "formation_energy_eV_per_atom": -1.187, "structure_is_from": "the Materials Project"}], "energy_above_that_mixture_meV_per_atom": 112}, "structure": {"cell": {"a": 17.068, "b": 4.123, "c": 8.622, "beta": 120.14}, "sites": [["Ba", "2a", 0, 0, 0], ["Sr", "4i", 0.115, 0, 0.6494], ["Al", "4i", 0.3287, 0, 0.6212], ["As", "4i", 0.2243, 0, 0.2807], ["As", "4i", 0.4831, 0, 0.6907]], "relaxed_in": "r²SCAN+rVV10", "before_relaxation": {"source": "a calculated one from the Alexandria database", "space_group": "C2/m", "cell": {"a": 17.187, "b": 4.168, "c": 8.774, "beta": 119.85}, "sites": [["Ba", "2a", 0, 0, 0], ["Sr", "4i", 0.1146, 0, 0.6419], ["Al", "4i", 0.3289, 0, 0.62], ["As", "4i", 0.2247, 0, 0.2829], ["As", "4i", 0.4845, 0, 0.6915]]}}, "notes_on_the_results": {"notes": ["With a gap as narrow as this crystal's, r²SCAN+rVV10 can put the wrong valley lowest, as it does in Ge.", "Through its 6 As, Ba shares edges with 2 Ba, 4 Sr and 4 Al, and corners with 12 Sr and 2 Al. Through its 6 As, Sr shares faces with 3 Sr, edges with 2 Ba, 2 Sr and 3 Al, and corners with 6 Ba and 4 Al. Through its 4 As, Al shares edges with 2 Ba, 3 Sr and 2 Al, and corners with 1 Ba, 4 Sr and 2 Al (Al–As–Al 107°).", "No moments survive from a start with parallel spins.", "The band gap is indirect, from a point near k = (0.99, 0.14, 0) to the zone-boundary point k = (1, 0, 0). At their nearest, the two edges' k-points lie 0.21 Å⁻¹ apart. The least direct gap lies at the zone-boundary point k = (1, 0, 0). Here k is in the reciprocal axes of the conventional cell.", "At its size, the gap in r²SCAN+rVV10 is typically 20 to 40% too narrow, by our tests, and can be under half the real one."], "on_the_method": {"known_error": "On compounds with a large volume per atom in our tests, it missed measured formation enthalpies by 0.06 eV per atom and volumes by 1.7% on average. Its competing phases and elements may have used any of our builds. Put on one zero, their energies agreed within 0.13 meV per atom in nine of ten, but about one magnetic run in fifty ended in another state."}}, "run_times": {"relaxation_and_ground_state": ["The learned potential PET-MAD, first guess at the structure, which DFT may not use (9 atoms): 15 s on 4 vCPUs (AMD EPYC).", "r²SCAN+rVV10 single point, 2 runs (9 atoms): 25 s (40 k-points, spin-polarised) and 29 s (160 k-points) on 4 vCPUs (Intel Xeon).", "r²SCAN+rVV10 relaxation (9 atoms, 64 k-points, 6 steps): 17 s on 16 vCPUs (Intel Xeon).", "r²SCAN+rVV10 single point with band energies, 2 runs (9 atoms, 96 k-points): 10 s (bands at 178 k-points) and 12 s (bands at 32 k-points) on 16 vCPUs (Intel Xeon).", "r²SCAN+rVV10 single point with band energies (9 atoms, 96 k-points, bands at 26 k-points): 36 s on 4 vCPUs (Intel Xeon).", "Together these used 17 vCPU-minutes."]}}